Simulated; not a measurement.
{"formula": "K3Na2ReO6", "space_group": "C2/m", "property": "spin–orbit splittings at the band edges", "method": {"name": "r²SCAN with spin–orbit coupling", "program": "dft", "known_error": "In our tests on 11 semiconductors with no atom heavier than tellurium, r²SCAN's split-off energies were typically 5% under the measured ones (in Carrier and Wei, arXiv:cond-mat/0403409), while its gaps are usually too narrow, and its spin splittings have had only one test against measurement (Sakano et al., arXiv:1205.3005)."}, "notes": ["The bands, and so the gap, were made self-consistent with spin–orbit coupling, with no atom moved.", "The crystal has an inversion, which with time reversal keeps every level twofold, so no band's spins are split.", "Coordinates of k are in the reciprocal axes of the conventional cell.", "The remaining notes are on the crystal's structure and ground state.", "The gap in r²SCAN is typically 20 to 30% too narrow, by our tests."], "structure": {"cell": {"a": 5.822, "b": 10.031, "c": 6.163, "beta": 108.08}, "sites": [["K", "2a", 0, 0, 0], ["K", "4g", 0, 0.3228, 0], ["Na", "4h", 0, 0.1658, 0.5], ["Re", "2d", 0, 0.5, 0.5], ["O", "4i", 0.2977, 0, 0.6888], ["O", "8j", 0.196, 0.3658, 0.6838]], "relaxed_in": "r²SCAN", "starting_structure": "a calculated one from the Open Quantum Materials Database"}, "values": {"r²SCAN_gap_without_the_coupling_eV": 2.68, "r²SCAN_gap_with_the_coupling_eV": 2.62, "valence_top_at": "zone-boundary point k = (0, 1, 0.5)", "conduction_bottom_at": "zone-boundary point k = (0, 1, 0)", "valence_spin_splitting_meV": 0, "valence_spin_splitting_coefficient_α_eV_Å": 0, "conduction_spin_splitting_meV": 0, "conduction_spin_splitting_coefficient_α_eV_Å": 0}, "ground_state": {"method": "r²SCAN", "program": "dft", "energy_above_hull_meV_per_atom": 9, "magnetic_order": "none"}, "notes_on_the_results": {"notes": ["Without the coupling, the valence edge at the zone-boundary point k = (0, 1, 0.5) has three levels within 175 meV. With it, the second pair of levels there lies 88 meV lower than the first, and the third 176 meV lower. The closest fit to one threefold level has a split-off energy of 17 meV. That doesn't count as a value, since unrelated levels can fit so small an energy by chance.", "Without the coupling, the conduction edge isn't a threefold level that lies clear of the other bands, so it gets no split-off energy."]}, "run_times": {"this_property": ["r²SCAN+SOC single point with band energies (12 atoms, 63 k-points, with a search for the band edges over many further k-points): 8 s on 16 vCPUs (AMD EPYC)."]}}